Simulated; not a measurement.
{"formula": "Bi2ZnVO6", "space_group": "Cm", "property": "magnetic ordering temperature, exchange couplings and magnons", "method": {"name": "r²SCAN+U (U = 1 eV on V) fit to collinear orders' energies, with a classical Monte Carlo", "program": "The DFT code and UppASD 6.0.2", "known_error": "On oxides and fluorides with a U it was mostly too low, and came within a quarter of the measured ordering temperature for 7 of 9 in our first test but only 1 of 11 in a second, where it gave 0.1 to 2 times the measured one, and it was far too high for a ferromagnetic iodide."}, "notes": ["The couplings are from the energies of collinear orders, with the relaxed crystal held. 18 runs were made, in cells of up to 40 atoms. The k-meshes have 18 to 48 points.", "The Curie–Weiss temperature is much rougher than an ordering temperature, and can have the wrong sign where couplings compete.", "A coupling's neighbours are the number of such pairs that an atom of its first site has, on average.", "With the same couplings, quantum spins S would have mean-field and Curie–Weiss temperatures (S + 1)/S times as large as these classical ones.", "With a U the couplings and magnons may still be too strong. Classical spins order too low, which can hide that in the temperature.", "The values leave out spin–orbit coupling.", "The remaining notes are on the crystal's structure and ground state.", "With spin–orbit coupling a gap in r²SCAN+U is usually too narrow, so it needn't be nearer the real one than the gap without.", "r²SCAN+U can choose the wrong magnetic order, or give one to a crystal that really has none.", "A U can give moments to a compound with one d electron that really has none, as it does the metal SrVO₃, and VO₂, whose ions really pair."], "caution": "Some of these results are doubtful; see the notes after them.", "structure": {"cell": {"a": 7.605, "b": 7.467, "c": 6.011, "beta": 127.64}, "sites": [["Bi", "4b", 0, 0.2367, 0], ["Zn", "2a", 0.0541, 0, 0.5527], ["V", "2a", 0.5629, 0, 0.5966], ["O", "2a", 0.3922, 0, 0.7305], ["O", "2a", 0.3851, 0, 0.2432], ["O", "2a", 0.8702, 0, 0.7045], ["O", "2a", 0.8988, 0, 0.1598], ["O", "4b", 0.1351, 0.2531, 0.7267]], "relaxed_in": "r²SCAN+U (U = 1 eV on V)", "starting_structure": "a calculated one from the Alexandria database"}, "values": {"neel_temperature_K": 2.1, "mean_field_temperature_K": 5.4, "curie_weiss_temperature_K": -6.7, "model_keeps_the_order": true, "magnon_bandwidth_meV": 3.1, "fastest_magnon_speed_km_per_s": 1.8, "mean_spins_with_what_they_induce_μB": {"V": 1.0}, "chief_couplings": [{"pair": "V–V", "distance_Å": 5.33, "neighbours": 4, "spins": "opposed", "J_meV": -0.39}, {"pair": "V–V", "distance_Å": 7.47, "neighbours": 2, "spins": "parallel", "J_meV": -0.08}]}, "ground_state": {"method": "r²SCAN+U", "program": "dft", "energy_above_hull_meV_per_atom": 28, "magnetic_order": "antiferromagnetic"}, "notes_on_the_results": {"notes": ["They are fitted to E = −Σ J e·e over pairs of unit vectors, so a positive J favours parallel spins. There are 6 couplings, out to 7.6 Å, which take in those of longer bonds. Of the couplings, 4 are too small to tell from none, and taken as none. The fit misses the energies by 0.05 meV per spin, where those energies span 1.6 meV per spin. So large a misfit could hide weak couplings that matter, so the results are rough.", "All of one atom's couplings add up to: V +1.39 meV. In such a sum each counts as positive where it favours this order. In the model, parallel spins lie 1.6 meV per spin above this order, with the structure held.", "In the model this order is stable against every small turn, so no spiral, canting or other order lies lower.", "In one direction its order has next to no stiffness, since its layers or chains are hardly coupled or since couplings cancel, and a lone layer or chain of such spins never quite orders. So the Monte Carlo's figure is only an estimate: the temperature at which the order spreads across the finite sample that was simulated, or across one of its layers. Whether and where the real crystal orders would depend on its anisotropy and on quantum fluctuations, which are left out.", "The magnons are from linear spin-wave theory without anisotropy. The long waves' speed in the slowest direction couldn't be settled."]}, "run_times": {"this_property": ["r²SCAN+U single point, 6 runs (20 atoms, spin-polarised): from 24 s to 36 s (both of those: 36 k-points) on 4 vCPUs, summing to 2.8 min.", "r²SCAN+U single point, 12 runs (spin-polarised): from 12 s (20 atoms, 40 k-points) to 33 s (40 atoms, 24 k-points) on 16 vCPUs, summing to 4.0 min.", "UppASD, classical Heisenberg Monte Carlo temperature scan with the model's ground state and spin waves (2 spins and 6 couplings per cell, supercells of some thousands of spins): 18 s on 16 vCPUs (Intel Xeon).", "Together these used 80 vCPU-minutes."]}}